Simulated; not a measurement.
{"formula": "NaMnIBr2", "space_group": "P2_1/m", "property": "relaxed structure and formation energy", "method": {"name": "r²SCAN+U+rVV10 (U = 1.7 eV on Mn)", "program": "dft", "known_error": "On oxides and halides with a U in our tests, it missed measured formation enthalpies by 0.03 eV per atom and volumes by 2% on average. Its competing phases and elements may have used any of our builds. Put on one zero, their energies agreed within 0.13 meV per atom in nine of ten, but about one magnetic run in fifty ended in another state."}, "notes": ["The values with spin–orbit coupling rest on a further run, with no atom moved and the spins started along c. All the others leave it out.", "The hull is built from a list of measured and predicted phases of these elements, in the same method. Most of those were relaxed by a learned potential and then loosely by DFT, which in a few left the potential's cell as it was.", "The energies of the metals with a U, and of O₂, F₂ and Cl₂, each have a shift that is fitted to measured formation enthalpies.", "A label such as Br1 counts that element's sites, in the structure's order.", "The formation energy is relative to bcc Na, Mn's fitted energy, solid I₂ and solid Br₂.", "Our list of phases has no other structure of this formula, so none was compared.", "Its gap is called direct or indirect in the zone of the magnetic cell, which is twice as large as the crystal's primitive cell and folds its bands.", "In our tests on five chlorides and bromides, the gap in r²SCAN with a U was up to 1.5 eV too narrow.", "r²SCAN+U+rVV10 can choose the wrong magnetic order, or give one to a crystal that really has none."], "caution": "Some of these results are doubtful; see the notes after them.", "values": {"formation_energy_eV_per_atom": -1.307, "energy_above_hull_meV_per_atom": 46, "band_gap_eV": 3.43, "gap_is_direct": true, "least_direct_gap_eV": 3.43, "density_g_per_cm3": 3.99, "volume_Å3_per_atom": 30.32, "magnetic_order": "antiferromagnetic", "kind_of_order_is_decided_in_this_method": true, "net_moment_μB_per_formula_unit": 0.0, "formation_energy_with_spin_orbit_eV_per_atom": -1.298, "band_gap_with_spin_orbit_eV": 3.34, "dimensions_of_bonding": 3, "is_polar": false, "nearest_neighbours_Å": {"Mn–Br": 2.61, "Na–Br": 2.83, "Mn–I": 2.97}, "neighbours": {"Na": "3 Br (2 at 2.83 and 1 at 2.95 Å) and 3 I (1 at 3.14 and 2 at 3.24 Å) [NaBr₃I₃ octahedron, angles 79 to 97°]", "Mn": "4 Br (1 at 2.61, 1 at 2.70 and 2 at 2.72 Å) and 2 I at 2.97 Å [MnBr₄I₂ octahedron, angles 86 to 99°]", "I": "2 Mn at 2.97 Å and 3 Na (1 at 3.14 and 2 at 3.24 Å)", "Br1": "1 Mn at 2.61 Å and 3 Na (2 at 2.83 and 1 at 2.95 Å)", "Br2": "3 Mn (1 at 2.70 and 2 at 2.72 Å)"}, "shortest_distances_of_other_pairs_Å": {"Na–Mn": 3.73, "Na–Na": 3.84, "Mn–Mn": 3.9}, "lowest_mixture_of_other_formulas": [{"formula": "NaBr", "space_group": "Fm-3m", "share_of_atoms": 0.4, "formation_energy_eV_per_atom": -1.8, "structure_is_from": "the Materials Project"}, {"formula": "MnBr2", "space_group": "P-3m1", "share_of_atoms": 0.3, "formation_energy_eV_per_atom": -1.259, "structure_is_from": "the Materials Project"}, {"formula": "MnI2", "space_group": "P-3m1", "share_of_atoms": 0.3, "formation_energy_eV_per_atom": -0.848, "structure_is_from": "the Materials Project"}], "energy_above_that_mixture_meV_per_atom": 46}, "structure": {"cell": {"a": 7.374, "b": 4.138, "c": 10.348, "beta": 106.2}, "sites": [["Na", "2e", 0.2036, 0.25, 0.469], ["Mn", "2e", 0.359, 0.25, 0.8444], ["I", "2e", 0.4754, 0.75, 0.6771], ["Br", "2e", 0.0148, 0.25, 0.686], ["Br", "2e", 0.7153, 0.25, 0.0071]], "relaxed_in": "r²SCAN+U+rVV10 (U = 1.7 eV on Mn)", "before_relaxation": {"source": "a calculated one from the Alexandria database", "space_group": "P2_1/m", "cell": {"a": 7.943, "b": 4.542, "c": 11.012, "beta": 110.16}, "sites": [["Na", "2e", 0.1976, 0.25, 0.4252], ["Mn", "2e", 0.3705, 0.25, 0.8356], ["I", "2e", 0.5667, 0.25, 0.679], ["Br", "2e", 0.0596, 0.25, 0.6571], ["Br", "2e", 0.6861, 0.25, 0.0618]]}}, "notes_on_the_results": {"notes": ["A learned potential took the first steps in at least one of the crystal's relaxations, and DFT finished the one that gave this structure. No distortion of lower symmetry was looked for, except any that an order of spins or orbitals brings, so the crystal may be unstable against one.", "The crystal's relaxation moved far from the starting structure.", "Through its 3 I and 3 Br, Na shares a face with 1 Mn, edges with 6 Na, and corners with 6 Mn. Through its 2 I and 4 Br, Mn shares a face with 1 Na, edges with 4 Mn, and corners with 6 Na.", "Occupations of the d shells' natural orbitals, out of 1 for each spin, with U = 1.7 eV on Mn: Mn, majority 1.00 × 5 and minority 0.11, 0.09, 0.02 × 3."]}, "run_times": {"relaxation_and_ground_state": ["The learned potential PET-OMat, first guess at the structure, which DFT may not use (10 atoms): 9 s on 4 vCPUs (AMD EPYC).", "r²SCAN+U+rVV10 single point, 7 runs (10 atoms, spin-polarised): from 21 s (30 k-points) to 23 s (36 k-points, light settings) on 4 vCPUs (Intel Xeon), summing to 2.6 min.", "r²SCAN+U+rVV10 single point, 27 runs (spin-polarised): from 6 s (10 atoms, 90 k-points, light settings) to 62 s (20 atoms, 60 k-points) on 16 vCPUs, summing to 6.5 min.", "r²SCAN+U+rVV10 relaxation, 7 runs (spin-polarised): from 8 s (20 atoms, 18 k-points, 2 steps) to 2.5 min (20 atoms, 60 k-points, 16 steps) on 16 vCPUs, summing to 7.0 min.", "r²SCAN+U+rVV10 single point, 18 runs (spin-polarised): from 8 s (10 atoms, 32 k-points, light settings) to 63 s (20 atoms, 90 k-points) on 16 vCPUs (Intel Xeon), summing to 6.7 min.", "r²SCAN+U+rVV10 relaxation, 3 runs (20 atoms, spin-polarised): from 30 s (20 k-points, 2 steps) to 85 s (90 k-points, 2 steps) on 16 vCPUs (Intel Xeon), summing to 2.6 min.", "r²SCAN+U+rVV10 single point with band energies, 2 runs (20 atoms, 90 k-points, spin-polarised): 1.7 min (bands at 30 k-points) and 1.9 min (bands at 104 k-points) on 16 vCPUs (Intel Xeon).", "r²SCAN+U+rVV10 single point with band energies (20 atoms, 12 k-points, bands at 11 k-points, spin-polarised): 35 s on 4 vCPUs (Intel Xeon).", "r²SCAN+U+rVV10+SOC single point with band energies (20 atoms, 12 k-points, bands at 11 k-points): 40 min on 4 vCPUs (Intel Xeon).", "Together these used 9.9 vCPU-hours."]}}